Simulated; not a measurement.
{"title": "Li dissolved in NiSi₂", "series": ["Guests in NiSi₂, between the sites", "Guests in NiSi₂, on the Ni site", "Guests in NiSi₂, on the Si site", "Li in silicides, between the sites", "Li in silicides, on a metal's site", "Li in silicides, on a non-metal's site"], "method": "Plane-wave PAW DFT in our DFT code, in a neutral periodic cell of the ideal crystal, of fixed size, at 0 K, with no zero-point energy or spin–orbit coupling. The learned potential PET-MAD-S 1.6 proposed starting structures, and gives none of the values. r²SCAN relaxed them with quicker settings: a 2×2×2 k-mesh, a smearing of 0.2 eV, coarser grids, larger cores for a host's late metals, and plane waves that fade out around 390 eV. r²SCAN's energies are single points at those structures, on a 5×5×5 mesh (interpolated from a coarser one) with that cutoff at 510 eV and a search for lower electronic and magnetic states, and are extrapolated from a smearing of 0.1 eV to none. PBEsol, RPBE and optB86b-vdW gave single points on the coarse mesh, with spin only where r²SCAN has moments and with those structures stretched to each one's own lattice, and take r²SCAN's correction for the mesh.", "definitions": "A solution energy is that of putting one guest atom in the crystal, and is positive where that costs energy. The guest comes from body-centred cubic Li. A removed host atom goes to a reservoir at either of two limits. Each is where the host meets that pure element (face-centred cubic Ni; diamond-cubic Si) or, if that comes first, where the other element's vacancies cost nothing. Each method has its own limits, which are named as in r²SCAN. These are outer bounds, which ignore antisites, the host's other compounds and any that the guest would form. A relaxation volume is by how much the defect would swell a free crystal, from the cell's pressure. The strain energy is roughly what that swelling would take off the solution energy, and hasn't been taken off. A route's highest saddle includes the making of any vacancy, and so is its activation energy in equilibrium, along its easiest direction. Routes and sites that aren't listed aren't compared, and may be lower.", "known_errors": "These solution energies haven't been checked against measurements. Interstitials' barriers in compounds haven't been checked against measurements. In compounds, activation energies were on average 51% off the measured ones, and 9 of 10 were too high. That misses our mark for the values. In tests, a final mesh 1.6 times as dense moved 9 solution energies by 0.03 eV on average (0.9% of their size, and 0.06 eV at most). Cells of twice the size moved 15 solution energies by 0.05 eV on average (1.4% of their size, and 0.19 eV at most). VASP in our DFT code's place moved 9 solution energies by 0.01 eV on average (0.3% of their size, and 0.03 eV at most).", "doubts": ["Some of these results are doubtful; see the notes after them."], "host": {"name": "NiSi₂", "structure": "fluorite", "space_group": "Fm-3m (225)", "r²SCAN lattice constants, Å": [5.386, 5.386, 5.386], "r²SCAN bulk modulus, GPa": 161, "supercell": "192 sites, at least 15.23 Å from their images", "formation energy, eV per atom": {"r²SCAN": -0.35, "PBEsol": -0.45, "RPBE": -0.31, "optB86b-vdW": -0.33}, "r²SCAN mean Bader charges, e": {"Ni": -0.97, "Si": 0.49}, "r²SCAN chemical potentials, in eV from the pure elements'": {"Ni-rich (where Si vacancies cost nothing)": {"Ni": -0.71, "Si": -0.17}, "Si-rich": {"Ni": -1.05, "Si": 0.0}}}, "sites": {"on the Ni site": {"solution energy, eV": {"against pure Ni": {"r²SCAN": 2.78, "PBEsol": 2.61, "RPBE": 2.42, "optB86b-vdW": 2.35}, "Ni-rich (where Si vacancies cost nothing)": {"r²SCAN": 2.07, "PBEsol": 2.61, "RPBE": 2.42, "optB86b-vdW": 2.35}, "Si-rich": {"r²SCAN": 1.73, "PBEsol": 1.25, "RPBE": 1.48, "optB86b-vdW": 1.37}}, "agreement": "r²SCAN, PBEsol, RPBE and optB86b-vdW put its value against pure Ni from 2.35 to 2.78 eV, a spread of 15% of r²SCAN's value.", "in r²SCAN": {"guest's nearest atoms' distances, Å": {"Si": [2.35, 2.35, 2.36, 2.36, 2.36, 2.36, 2.36, 2.36]}, "guest's Bader charge, e": 0.79, "guest's Bader volume, Å³": 2.4, "guest's moment, μB": 0.0, "relaxation volume, Å³": 4.3, "those distances in the perfect crystal, Å": {"Si": [2.33, 2.33, 2.33, 2.33, 2.33, 2.33, 2.33, 2.33]}, "guest's distance from the site, Å": 0.0, "largest move of a host atom, Å": 0.04, "strain energy of the fixed cell, eV": 0.0, "atoms around the guest (x y z from it, Å)": "Si -1.36 -1.36 -1.36; Si 1.36 1.36 1.36; Si -1.36 -1.36 1.36; Si -1.36 1.36 1.36; Si 1.36 -1.36 1.36; Si -1.36 1.36 -1.36; Si 1.36 -1.36 -1.36; Si 1.36 1.36 -1.36"}}, "on the Si site": {"solution energy, eV": {"against pure Si": {"r²SCAN": -1.22, "PBEsol": -0.76, "RPBE": -0.78, "optB86b-vdW": -0.91}, "Ni-rich (where Si vacancies cost nothing)": {"r²SCAN": -1.39, "PBEsol": -1.44, "RPBE": -1.25, "optB86b-vdW": -1.4}, "Si-rich": {"r²SCAN": -1.22, "PBEsol": -0.76, "RPBE": -0.78, "optB86b-vdW": -0.91}}, "agreement": "r²SCAN, PBEsol, RPBE and optB86b-vdW put its value against pure Si from -1.22 to -0.76 eV, a spread of 38% of r²SCAN's value.", "in r²SCAN": {"guest's nearest atoms' distances, Å": {"Ni": [2.43, 2.43, 2.43, 2.43], "Si": [2.63, 2.63, 2.63, 2.63, 2.63, 2.63]}, "guest's Bader charge, e": 0.83, "guest's Bader volume, Å³": 2.9, "guest's moment, μB": 0.0, "relaxation volume, Å³": -4.9, "those distances in the perfect crystal, Å": {"Ni": [2.33, 2.33, 2.33, 2.33], "Si": [2.69, 2.69, 2.69, 2.69, 2.69, 2.69]}, "guest's distance from the site, Å": 0.0, "largest move of a host atom, Å": 0.1, "strain energy of the fixed cell, eV": 0.0, "atoms around the guest (x y z from it, Å)": "Ni -1.41 -1.41 -1.41; Ni -1.40 1.41 1.41; Ni 1.41 1.41 -1.40; Ni 1.41 -1.40 1.41; Si 0.00 -2.63 0.00; Si -2.63 0.00 0.00; Si 0.00 0.00 -2.63; Si 0.00 0.00 2.63; Si 0.00 2.63 0.00; Si 2.63 0.00 0.00"}}, "added, as an interstitial": {"solution energy, eV": {"r²SCAN": 0.74, "PBEsol": 0.49, "RPBE": 0.47, "optB86b-vdW": 0.46}, "agreement": "r²SCAN, PBEsol, RPBE and optB86b-vdW put it from 0.46 to 0.74 eV, a spread of 38% of r²SCAN's value.", "in r²SCAN": {"form": "The guest lies off the sites, 2.33 Å from the nearest.", "guest's nearest atoms' distances, Å": {"Si": [2.42, 2.42, 2.42, 2.42, 2.42, 2.42, 2.42, 2.42], "Ni": [2.68, 2.68, 2.68, 2.68, 2.68, 2.68]}, "guest's Bader charge, e": 0.84, "guest's Bader volume, Å³": 2.5, "guest's moment, μB": 0.0, "relaxation volume, Å³": 8.3, "atoms around the guest (x y z from it, Å)": "Si 1.40 1.40 1.40; Si -1.40 -1.40 -1.40; Si 1.40 1.40 -1.40; Si -1.40 1.40 1.40; Si -1.40 1.40 -1.40; Si 1.40 -1.40 -1.40; Si 1.40 -1.40 1.40; Si -1.40 -1.40 1.40; Ni 0.00 0.00 2.68; Ni -2.68 0.00 0.00; Ni 0.00 2.68 0.00; Ni 2.68 0.00 0.00; Ni 0.00 -2.68 0.00; Ni 0.00 0.00 -2.68", "strain energy of the fixed cell, eV": 0.01}}}, "compared": {"Ni-rich (where Si vacancies cost nothing)": {"lowest of these sites": {"r²SCAN": "Si site", "PBEsol": "Si site", "RPBE": "Si site", "optB86b-vdW": "Si site"}, "each route's highest saddle over the guest on its lowest site, eV": {"as an interstitial": {"r²SCAN": 4.56, "PBEsol": 4.24, "RPBE": 3.87, "optB86b-vdW": 4.12}, "by Si vacancies": {"r²SCAN": 1.68, "PBEsol": 1.61, "RPBE": 1.61, "optB86b-vdW": 1.58}}, "lowest of these routes": {"r²SCAN": "by Si vacancies", "PBEsol": "by Si vacancies", "RPBE": "by Si vacancies", "optB86b-vdW": "by Si vacancies"}}, "Si-rich": {"lowest of these sites": {"r²SCAN": "Si site", "PBEsol": "Si site", "RPBE": "Si site", "optB86b-vdW": "Si site"}, "each route's highest saddle over the guest on its lowest site, eV": {"as an interstitial": {"r²SCAN": 4.39, "PBEsol": 3.56, "RPBE": 3.4, "optB86b-vdW": 3.63}, "by Si vacancies": {"r²SCAN": 1.85, "PBEsol": 2.29, "RPBE": 2.08, "optB86b-vdW": 2.07}}, "lowest of these routes": {"r²SCAN": "by Si vacancies", "PBEsol": "by Si vacancies", "RPBE": "by Si vacancies", "optB86b-vdW": "by Si vacancies"}}}, "notes_on_the_results": {"doubts": ["In r²SCAN the guest and a vacancy on the Si sites still repel by 0.22 eV when 4.66 Å apart. If that comes from the cell's size, that site's solution, binding and activation energies are off by up to as much.", "The route by Si vacancies has doubts, which its own record lists."]}, "run_times": ["r²SCAN relaxation of the perfect supercell, in our DFT code (192 atoms): 103 s on 16 vCPUs (AMD EPYC).", "r²SCAN single points at the full cutoff, on the fine mesh with a search for lower electronic states, and on the coarse mesh, in our DFT code, 5 runs (192 to 193 atoms): 64 to 85 s each on one H100.", "single points in PBEsol, RPBE, optB86b-vdW, in our DFT code, 4 runs (192 to 193 atoms): 12 to 20 s each on one H100.", "relaxations of a reference crystal or molecule in each functional, in our DFT code, 8 runs (1 to 8 atoms): 4 to 19 s each on 8 vCPUs (AMD EPYC).", "a search for single sites' forms with the learned potential PET-MAD-S 1.6, which only proposes structures, 2 runs (192 atoms): 120 to 219 s each on 8 vCPUs (Intel Xeon).", "r²SCAN relaxations of one site, in our DFT code, 2 runs (192 atoms): 126 to 135 s each on 8 vCPUs (AMD EPYC 9755).", "a search for forms and paths with the learned potential PET-MAD-S 1.6, which only proposes structures (193 atoms): 1,735 s on 16 vCPUs (AMD EPYC).", "a stretch of the search for the lowest path, which is many r²SCAN relaxations and elastic bands, in our DFT code (193 atoms): 75 s on one H100."]}